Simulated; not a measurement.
{"formula": "HfV2Pd9", "space_group": "I4/mmm", "property": "magnetocrystalline anisotropy and orbital moments", "method": {"name": "r²SCAN with spin–orbit coupling, in the projected form, by second variation, summed by tetrahedra", "program": "dft", "known_error": "On 20 ferromagnetic metals in our tests, given their measured structures and orders, it had the measured easy direction for 16 and the anisotropy constant within a factor of two for 10, but another order can reverse its sign. r²SCAN has no unique form for spins that can tilt. On 60 random magnets with small cells, in the DFT code but with smearing, older PAW data and coarser k-meshes, the spin–orbit part in its multicollinear form, which we trust less, differed from the projected form's by a median of 21%, and had the other sign for 6. In the projected form, second variation came within 10% of self-consistent runs for 56 of the 58 of those that had both."}, "notes": ["In the calculated order, spins are opposed in half of the V–V pairs at 3.93 Å and in half at 4.73 Å. The real crystal's pattern can be another.", "With so heavy an element, second variation can be a third off a self-consistent result.", "The anisotropy is for 0 K, and includes the dipolar energy. We haven't tested the orbital moments against measurements.", "An element's sites are numbered as they come in the structure.", "The remaining notes are on the crystal's structure and ground state.", "r²SCAN can give a metal moments that are too large, or that the real one lacks, and can choose the wrong order."], "values": {"anisotropy_constant_MJ_per_m3": 0.13, "anisotropy_energy_meV_per_magnetic_atom": 0.074, "easy_axis": "[0 1 −0.07]", "hard_axis": "[0 1 0.39]", "direction_is_clear_of_the_k_point_error": true, "orbital_moments_μB": {"spins along [0 1 −0.07]": {"Pd2": 0.007, "Pd4": 0.01}, "spins along a": {"Pd2": 0.004, "Pd4": 0.004}}}, "structure": {"cell": {"a": 3.931, "c": 23.356}, "sites": [["Hf", "2a", 0, 0, 0], ["V", "4e", 0, 0, 0.332], ["Pd", "2b", 0, 0, 0.5], ["Pd", "4d", 0, 0.5, 0.25], ["Pd", "4e", 0, 0, 0.1689], ["Pd", "8g", 0, 0.5, 0.0864]], "relaxed_in": "r²SCAN", "starting_structure": "a calculated one, made by putting other elements into a structure from the Materials Project or the Crystallography Open Database and relaxing it with the learned potential PET-OMat"}, "ground_state": {"method": "r²SCAN", "program": "dft", "energy_above_hull_meV_per_atom": 24, "magnetic_order": "antiferromagnetic"}, "notes_on_the_results": {"notes": ["Spin–orbit coupling is added to the collinear state by second variation. In r²SCAN the spin moments within atomic spheres are V ±1.64; Pd2 ±0.04; Pd4 ±0.04 and 0.00 μB.", "The easiest direction is [0 1 −0.07]. Spins along a cost 0.074 meV per magnetic atom more, and along [0 1 0.39], the hardest, 0.133. The barrier between the first two is K = 0.132 MJ/m³, to within about 0.008 from the k-points and how they are summed. The order has less symmetry than the crystal, and this is for the domain whose spins are reversed by the shortest step along b and kept by that along a.", "In meV per magnetic atom, the energy along a less that along [0 1 −0.07] is made of +0.089 from spin–orbit coupling in second variation with smearing, −0.003 from removing the smearing and −0.012 from the dipolar fields between the atoms (without a sample's shape). Half the change in each element's spin–orbit energy is Hf +0.020, V −0.006, Pd +0.073. That splits what two elements cause together equally between them, and would add up to the first part if second order were exact.", "Orbital moments are means over a site's atoms, projected on orthogonalised (Löwdin) atomic orbitals, in second variation, and positive where parallel to the atom's spin.", "The dipolar part is summed over the spin density of the run without spin–orbit coupling. It leaves out each atom's field on itself, taking an atom to be all the points that lie nearest to it.", "In its projected form, r²SCAN sees the spin density only along the direction that is being tested, so a tilt of the spins away from that direction has no exchange field.", "The finest k-mesh has 960 points. The directions' energies are summed on it by tetrahedra, which have no smearing but converge more slowly with the k-mesh. The density, the spin and orbital moments and the elements' shares have a Gaussian smearing of 0.1 eV. The PAW data and the cutoff, of 429 eV, are the defaults of the DFT code."]}, "run_times": {"this_property": ["r²SCAN single point (24 atoms, 120 k-points, spin-polarised): 1.9 min on 16 vCPUs (Intel Xeon).", "NumPy and SciPy, dipolar sum over the spin density: 18 s on 16 vCPUs (Intel Xeon).", "r²SCAN single point with force-theorem magnetic anisotropy, continued from the converged state (24 atoms, 120 k-points, 960-point k-mesh for the non-self-consistent bands, spin-polarised): 11 min on 16 vCPUs (Intel Xeon).", "Together these used 3.4 vCPU-hours."]}}